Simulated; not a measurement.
{"formula": "Rb3Cr2SnBr9", "space_group": "P-3m1", "property": "plasma frequency and Fermi velocity", "method": {"name": "r²SCAN+U+rVV10 (U = 1 eV on Cr)", "program": "The DFT code and BoltzTraP2 26.3.1", "known_error": "In our tests on 28 metals, its plasma frequencies missed the measured ones by 13% in the median and were mostly too high, most of all in the magnets Fe and FeSn, at 1.7 and 2.6 times the measured."}, "notes": ["BoltzTraP2 interpolated the bands from 885 irreducible k-points. The sums over the Fermi surface are at 300 K, without spin–orbit coupling. The plasma frequency is Drude's, unscreened. All electrons are taken to have one mean free path λ, which isn't calculated. Correlations that make electrons heavier are left out.", "These figures depend on the U, and this method can leave a real Mott insulator metallic.", "These are the figures of the magnetic order that is given, and can change much with that order.", "The remaining notes are on the crystal's structure and ground state.", "r²SCAN+U+rVV10 can choose the wrong magnetic order, or give one to a crystal that really has none."], "caution": "The crystal's structure or ground state is in some doubt; see the notes after the results.", "structure": {"cell": {"a": 7.624, "c": 9.408}, "sites": [["Rb", "1a", 0, 0, 0], ["Rb", "2d", "1/3", "2/3", 0.3258], ["Cr", "2d", "1/3", "2/3", 0.846], ["Sn", "1b", 0, 0, 0.5], ["Br", "3e", 0.5, 0, 0], ["Br", "6i", 0.1738, 0.8262, 0.6801]], "relaxed_in": "r²SCAN+U+rVV10 (U = 1 eV on Cr)", "starting_structure": "a calculated one from the Alexandria database"}, "values": {"plasma_frequency_eV": 1.41, "rms_fermi_velocity_1e5_m_per_s": 4.83, "resistivity_times_mean_free_path_1e-16_ohm_m2": 126, "lowest_plasma_frequency_eV": 1.22, "highest_plasma_frequency_eV": 1.49, "resistivity_times_mean_free_path_along_best_axis_1e-16_ohm_m2": 113, "resistivity_times_mean_free_path_along_worst_axis_1e-16_ohm_m2": 161, "spin_polarisation_of_current_percent": 100}, "ground_state": {"method": "r²SCAN+U+rVV10", "program": "dft", "energy_above_hull_meV_per_atom": 42, "magnetic_order": "ferromagnetic"}, "notes_on_the_results": {"notes": ["The plasma frequency is 1.49 eV in the ab plane and 1.22 along c, with a root mean square of 1.41.", "The resistivity times λ is 113 × 10⁻¹⁶ Ω m² in the ab plane and 161 along c, with a harmonic mean of 126.", "The mean plasma frequency is 1.41 eV for the majority spin and 0.00 eV for the minority spin, which add in squares. In these sums the two spins have 0.10 and 0.00 states per eV and atom. With one relaxation time, the current's spin polarisation is 100%, in favour of the majority spin.", "The remaining notes are on the crystal's structure and ground state.", "The Cr ions lie on a symmetry axis and, by a rough count from the net moment, may have their d level partly filled, and no run started from a Jahn–Teller distortion that alternates from ion to ion. So r²SCAN+U+rVV10 could have missed a gap that needs such a distortion, or an order of the orbitals or charges.", "The ground state's Fermi level lies about 0.7 eV above a gap of about 0.6 eV, with 2 electrons between them for every 15 atoms, and about 1.4 eV below a gap of about 0.4 eV, with 2 holes between them for every 15 atoms.", "The crystal comes out as a metal with its U, which suits insulators: a U favours moments, and an order of charges or orbitals that would open a gap can be missed."]}, "run_times": {"this_property": ["r²SCAN+U+rVV10 single point with band energies, 10 runs (15 atoms, 243 k-points, spin-polarised): from 24 s (bands at 24 k-points) to 98 s (bands at 394 k-points) on 16 vCPUs, summing to 10 min.", "BoltzTraP2, band interpolation and Boltzmann transport, 5 runs (15 atoms, 4 bands): from 3 s (24 irreducible k-points) to 8 s (885 irreducible k-points) on 4 vCPUs (AMD EPYC), summing to 21 s.", "Together these used 2.8 vCPU-hours."]}}